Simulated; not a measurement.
{"formula": "Cs2Li2CeSe4", "space_group": "C2/m", "property": "relaxed structure and formation energy", "method": {"name": "r²SCAN+rVV10", "program": "dft", "known_error": "On compounds with a large volume per atom in our tests, it missed measured formation enthalpies by 0.06 eV per atom and volumes by 1.7% on average. Its competing phases and elements may have used any of our builds. Put on one zero, their energies agreed within 0.13 meV per atom in nine of ten, but about one magnetic run in fifty ended in another state."}, "notes": ["A learned potential took the relaxation's first steps, and DFT finished it. No distortion of lower symmetry was looked for, except any that an order of spins or orbitals brings, so the crystal may be unstable against one.", "The hull is built from a list of measured and predicted phases of these elements, in the same method. Most of those were relaxed by a learned potential and then loosely by DFT, which in a few left the potential's cell as it was.", "A label such as Se1 counts that element's sites, in the structure's order.", "The formation energy is relative to bcc Cs, bcc Li, fcc Ce and trigonal Se.", "Our list of phases has no other structure of this formula, so none was compared.", "r²SCAN leaves the 4f electron of trivalent Ce at the Fermi level, which can make an insulator a metal. A partly filled 4f shell has several states in r²SCAN, and a calculation can end in one that is up to 0.1 eV per atom above the lowest."], "caution": "Some of these results are doubtful; see the notes after them.", "structure": {"cell": {"a": 15.66, "b": 4.34, "c": 8.169, "beta": 108.72}, "sites": [["Cs", "4i", 0.1392, 0, 0.5629], ["Li", "4i", 0.3196, 0, 0.0138], ["Ce", "2a", 0, 0, 0], ["Se", "4i", 0.1908, 0, 0.1524], ["Se", "4i", 0.4829, 0, 0.2217]], "relaxed_in": "r²SCAN+rVV10", "before_relaxation": {"source": "a calculated one from the Alexandria database", "space_group": "C2/m", "cell": {"a": 15.872, "b": 4.408, "c": 8.281, "beta": 108.82}, "sites": [["Cs", "4i", 0.1395, 0, 0.5664], ["Li", "4i", 0.3204, 0, 0.0131], ["Ce", "2a", 0, 0, 0], ["Se", "4i", 0.1902, 0, 0.1502], ["Se", "4i", 0.4837, 0, 0.2185]]}}, "values": {"formation_energy_eV_per_atom": -1.664, "energy_above_hull_meV_per_atom": 0, "cohesive_energy_eV_per_atom": 3.88, "band_gap_eV": 0.93, "gap_is_direct": true, "least_direct_gap_eV": 0.93, "density_g_per_cm3": 4.65, "volume_Å3_per_atom": 29.21, "magnetic_order": "none", "dimensions_of_bonding": 3, "is_polar": false, "nearest_neighbours_Å": {"Li–Se": 2.54, "Ce–Se": 2.84, "Cs–Se": 3.64}, "neighbours": {"Cs": "7 Se (2 at 3.64, 3 at 3.69 and 2 at 3.75 Å)", "Li": "4 Se (2 at 2.54, 1 at 2.58 and 1 at 2.61 Å) [LiSe₄ tetrahedron, angles 103 to 118°]", "Ce": "6 Se (2 at 2.84 and 4 at 2.89 Å) [CeSe₆ octahedron, angles 83 to 97°]", "Se1": "3 Li (2 at 2.54 and 1 at 2.61 Å), 1 Ce at 2.84 Å and 3 Cs (2 at 3.64 and 1 at 3.69 Å)", "Se2": "1 Li at 2.58 Å, 2 Ce at 2.89 Å and 4 Cs (2 at 3.69 and 2 at 3.75 Å)"}, "shortest_distances_of_other_pairs_Å": {"Li–Li": 3.03, "Li–Ce": 3.59, "Cs–Li": 3.86}, "lowest_mixture_of_other_formulas": [{"formula": "CsCeSe2", "space_group": "R-3m", "share_of_atoms": 0.444, "formation_energy_eV_per_atom": -2.023, "structure_is_by_analogy": true}, {"formula": "Li2Se", "space_group": "Fm-3m", "share_of_atoms": 0.333, "formation_energy_eV_per_atom": -1.42, "structure_is_from": "the Materials Project"}, {"formula": "Cs2Se2", "space_group": "Pbam", "share_of_atoms": 0.222, "formation_energy_eV_per_atom": -1.179, "structure_is_by_analogy": true}], "energy_above_that_mixture_meV_per_atom": -29}, "notes_on_the_results": {"notes": ["Through its 4 Se, Li shares edges with 2 Li and 2 Ce, and corners with 2 Li (Li–Se–Li 118°) and 1 Ce. Through its 6 Se, Ce shares edges with 4 Li and 2 Ce, and corners with 2 Li. That count leaves out Cs.", "The relaxed crystal is itself among the listed phases, one from Alexandria.", "No moments survive from a start with parallel spins.", "The band gap is direct, at the zone-boundary point k = (1, 0, −0.5). The conduction bands are as low at Γ, to within 0.01 eV. Here k is in the reciprocal axes of the conventional cell.", "At its size, the gap in r²SCAN+rVV10 is typically 20 to 40% too narrow, by our tests, and can be under half the real one.", "Its Ce comes out tetravalent, with no moment, which is doubtful in a compound without N, O, F or Cl: in our tests Ce was trivalent in all 30 such compounds that had a gap and a measured structure, though most of their formulas ask for that. So the real crystal, if it exists, may have moments on Ce, and then a narrower gap or none, whatever the method's usual error."]}, "run_times": {"relaxation_and_ground_state": ["The learned potential PET-MAD, first guess at the structure, which DFT may not use (9 atoms): 14 s on 4 vCPUs (AMD EPYC).", "r²SCAN+rVV10 single point, 2 runs (9 atoms): 20 s (36 k-points, spin-polarised) and 25 s (160 k-points) on 4 vCPUs (Intel Xeon).", "r²SCAN+rVV10 single point (9 atoms, 192 k-points): 7 s on 16 vCPUs (AMD EPYC).", "r²SCAN+rVV10 relaxation (9 atoms, 80 k-points, 5 steps): 10 s on 16 vCPUs (Intel Xeon).", "r²SCAN+rVV10 single point with band energies (9 atoms, 96 k-points, bands at 141 k-points): 21 s on 16 vCPUs (Intel Xeon).", "r²SCAN+rVV10 single point with band energies, 2 runs (9 atoms, 96 k-points, bands at 22 k-points): 21 s each on 4 vCPUs (Intel Xeon).", "Together these used 17 vCPU-minutes."]}}